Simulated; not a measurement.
{"formula": "CsRe(H3PO4)(HPO4)2", "space_group": "P-1", "property": "magnetic ground state among collinear orders", "method": {"name": "r²SCAN", "program": "dft", "known_error": "On insulators without a U in our tests, it told rightly whether a magnet has a net moment or is an antiferromagnet in 124 of 135, missed measured ordered moments by 0.4 μB on average, and gave an order to 9 of 22 that really have none. Its competing phases and elements may have used one too. Put on one zero, their energies agreed within 0.13 meV per atom in nine of ten, but about one magnetic run in fifty ended in another state."}, "notes": ["The moments are spins alone, and a site's is that within a sphere whose radius is about 0.4 of its atom's shortest bond. That holds only a third to three quarters of a 4d or 5d ion's spin.", "A label such as O1 counts that element's sites, in the structure's order.", "The values with spin–orbit coupling rest on a further run, with no atom moved and the spins started along c. All the others leave it out.", "The magnetic orders were compared without spin–orbit coupling, which is strong on Re, and can change which is lowest."], "caution": "Some of these results are doubtful; see the notes after them.", "values": {"magnetic_order": "antiferromagnetic", "kind_of_order_is_decided_in_this_method": true, "net_moment_μB_per_formula_unit": 0.0, "site_moments_μB": {"Re": [0.67, -0.67], "O1": [0.03, -0.03], "O2": [0.04, -0.04], "O3": [0.03, -0.03]}, "with_spin_orbit": {"sizes_of_spin_moments_μB": {"Re": 0.65}}, "without_it_on_the_same_k_points": {"sizes_of_spin_moments_μB": {"Re": 0.67}}, "list_of_orders": [{"order": "spins opposed in all of the Re–Re pairs at 2.23 Å, all at 6.94 Å, none at 7.98 Å and all at 8.52 Å", "energy_meV_per_magnetic_atom": -120}, {"order": "the ground state's order (spins opposed in all of the Re–Re pairs at 2.23 Å, all at 6.94 Å, all at 7.98 Å and all at 8.52 Å)", "energy_meV_per_magnetic_atom": -120}, {"order": "spins opposed in all of the Re–Re pairs at 2.23 Å, none at 6.94 Å, all at 7.98 Å and all at 8.52 Å", "energy_meV_per_magnetic_atom": -120}, {"order": "spins opposed in all of the Re–Re pairs at 2.23 Å, all at 6.94 Å, none at 7.98 Å and none at 8.52 Å", "energy_meV_per_magnetic_atom": -120}, {"order": "parallel spins (0.5 μB on Re)", "energy_meV_per_magnetic_atom": 0}]}, "structure": {"cell": {"a": 8.675, "b": 8.668, "c": 8.818, "alpha": 116.86, "beta": 102.05, "gamma": 97.34}, "sites": [["Cs", "2i", 0.1541, 0.2617, 0.4301], ["Re", "2i", 0.0605, 0.5418, 0.1412], ["H", "2i", 0.2035, 0.9744, 0.9825], ["H", "2i", 0.301, 0.9729, 0.7346], ["H", "2i", 0.4303, 0.7391, 0.3204], ["H", "2i", 0.4339, 0.3041, 0.9391], ["H", "2i", 0.443, 0.701, 0.7773], ["P", "2i", 0.1748, 0.2283, 0.8898], ["P", "2i", 0.2628, 0.7433, 0.9987], ["P", "2i", 0.3734, 0.7436, 0.5461], ["O", "2i", 0.0323, 0.2417, 0.7608], ["O", "2i", 0.1221, 0.5996, 0.8296], ["O", "2i", 0.1648, 0.3345, 0.0824], ["O", "2i", 0.1738, 0.0362, 0.8384], ["O", "2i", 0.2006, 0.6379, 0.4353], ["O", "2i", 0.2175, 0.9273, 0.0686], ["O", "2i", 0.2654, 0.6966, 0.15], ["O", "2i", 0.3338, 0.3219, 0.875], ["O", "2i", 0.3857, 0.9437, 0.6705], ["O", "2i", 0.4227, 0.7504, 0.9587], ["O", "2i", 0.4584, 0.6625, 0.655], ["O", "2i", 0.5114, 0.2568, 0.5685]], "relaxed_in": "r²SCAN", "starting_structure": "a calculated one from the Open Quantum Materials Database"}, "ground_state": {"method": "r²SCAN", "program": "dft", "energy_above_hull_meV_per_atom": 0}, "notes_on_the_results": {"notes": ["By their coarse meshes of k-points, the list's energies can be several meV off.", "Spins are opposed in all of the Re–Re pairs at 2.22 Å. The spins form alternating (001) layers, 2.1 to 5.4 Å apart.", "This is the lowest state found from 17 collinear starts. The list's distances and energies, per Re, are from rougher runs with fewer k-points, on the structure relaxed from parallel spins. With the two compared states relaxed and with the full k-points, this state lies 122 meV per Re below parallel spins. The list leaves out further states, from −120 up.", "Without a U, the gap in r²SCAN of a compound with moments on an open d shell can be several times too narrow."]}}